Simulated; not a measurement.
{"formula": "Sc2Ga", "space_group": "P6_3/mmc", "property": "relaxed structure and formation energy", "method": {"name": "r²SCAN", "program": "dft", "known_error": "On alloys and other crystals with few anions or none in our tests, it missed measured formation enthalpies by 0.05 eV per atom and volumes by 1.5% on average. Its competing phases and elements may have used any of our builds. Put on one zero, their energies agreed within 0.13 meV per atom in nine of ten, but about one magnetic run in fifty ended in another state."}, "notes": ["The hull is built from a list of measured and predicted phases of these elements, in the same method. Most of those were relaxed by a learned potential and then loosely by DFT, which in a few left the potential's cell as it was.", "In our tests the cohesive energies of 22 transition metals missed by 0.4 eV per atom on average, and a compound carries its elements' errors in proportion.", "The states at the Fermi level are averaged over about 0.1 eV.", "A label such as Sc1 counts that element's sites, in the structure's order.", "The formation energy is relative to hcp Sc (ferromagnetic in r²SCAN, unlike the real metal; the moments lower that metal by about 40 meV per Sc atom) and α-Ga."], "caution": "Some of these results are doubtful; see the notes after them.", "values": {"formation_energy_eV_per_atom": -0.543, "energy_above_hull_meV_per_atom": 0, "cohesive_energy_eV_per_atom": 4.17, "band_gap_eV": 0.0, "states_at_fermi_level_per_eV_per_atom": 0.82, "unenhanced_sommerfeld_coefficient_mJ_per_K2_per_mol_of_atoms": 1.92, "density_g_per_cm3": 4.35, "volume_Å3_per_atom": 20.33, "magnetic_order": "ferromagnetic", "kind_of_order_is_decided_in_this_method": false, "net_moment_μB_per_formula_unit": 0.89, "dimensions_of_bonding": 3, "is_polar": false, "nearest_neighbours_Å": {"Sc–Ga": 2.77, "Sc–Sc": 3.06}, "neighbours": {"Sc1": "8 Sc (2 at 3.06 and 6 at 3.16 Å) and 6 Ga at 3.16 Å", "Sc2": "5 Ga (3 at 2.77 and 2 at 3.06 Å) and 6 Sc at 3.16 Å", "Ga": "11 Sc (3 at 2.77, 2 at 3.06 and 6 at 3.16 Å)"}, "lowest_mixture_of_other_formulas": [{"formula": "Sc3Ga2", "space_group": "I4/mcm", "share_of_atoms": 0.833, "formation_energy_eV_per_atom": -0.643, "structure_is_from": "the Materials Project"}, {"formula": "Sc", "share_of_atoms": 0.167}], "energy_above_that_mixture_meV_per_atom": -8}, "structure": {"cell": {"a": 4.799, "c": 6.116}, "sites": [["Sc", "2a", 0, 0, 0], ["Sc", "2c", "1/3", "2/3", 0.25], ["Ga", "2d", "1/3", "2/3", 0.75]], "relaxed_in": "r²SCAN", "before_relaxation": {"source": "a calculated one from the Open Quantum Materials Database", "space_group": "Pnma", "cell": {"a": 6.102, "b": 4.734, "c": 8.521}, "sites": [["Sc", "4c", 0.0121, 0.25, 0.2193], ["Sc", "4c", 0.2075, 0.25, 0.5772], ["Ga", "4c", 0.2278, 0.25, 0.9048]]}}, "notes_on_the_results": {"notes": ["DFT reaches this structure both by itself and after a learned potential has taken the relaxation's first steps. No distortion of lower symmetry was looked for, except any that an order of spins or orbitals brings, so the crystal may be unstable against one.", "The crystal's relaxation began in space group Pnma with 12 atoms in the primitive cell, and ended within 0.03 Å of the higher symmetry of space group P6_3/mmc.", "No other structure of this formula was found to lie lower.", "The relaxed crystal is itself among the listed phases, one built by analogy with a form of Sc₂Al.", "The magnetic order is undecided, since the lowest states are too close to rank with confidence. DFT often gives a metal weak moments that the real one lacks, so this one's may not be real."]}, "run_times": {"relaxation_and_ground_state": ["The learned potential PET-MAD, first guess at the structure, which DFT may not use (12 atoms): 17 s on 4 vCPUs (AMD EPYC).", "r²SCAN single point, 4 runs: from 11 s (12 atoms, 180 k-points, light settings) to 37 s (12 atoms, 36 k-points, spin-polarised) on 4 vCPUs (AMD EPYC), summing to 99 s.", "r²SCAN single point, 17 runs (spin-polarised, light settings): from 10 s (12 atoms, 192 k-points) to 29 s (24 atoms, 96 k-points) on 16 vCPUs (AMD EPYC), summing to 5.6 min.", "r²SCAN relaxation, 8 runs: from 13 s (12 atoms, 160 k-points, spin-polarised, 2 steps) to 88 s (24 atoms, 96 k-points, spin-polarised, 5 steps) on 16 vCPUs (AMD EPYC), summing to 6.1 min.", "r²SCAN single point, 2 runs (12 atoms, 180 k-points, spin-polarised, light settings): 72 to 91 s each on 16 vCPUs (AMD EPYC).", "r²SCAN single point with band energies (6 atoms, 756 k-points, bands at 301 k-points, spin-polarised): 15 s on 16 vCPUs (AMD EPYC).", "Together these used 4.0 vCPU-hours."]}}